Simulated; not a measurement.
{"formula": "ScTi2Zn2", "space_group": "C2/m", "property": "altermagnetism and spin splitting", "method": {"name": "r²SCAN", "program": "dft", "known_error": "Its classing of a given order agreed with a second analysis for all 137 antiferromagnets in our tests, so it is as sure as the calculated order and structure."}, "notes": ["These values belong to the calculated collinear order, which may well not be the real one, and another order would have others.", "The remaining notes are on the crystal's structure and ground state.", "A non-collinear magnetic order, of which none was calculated, may be lower.", "r²SCAN can give a metal moments that are too large, or that the real one lacks, and can choose the wrong order."], "caution": "The crystal's structure or ground state is in some doubt; see the notes after the results.", "structure": {"cell": {"a": 24.01, "b": 3.075, "c": 4.582, "beta": 91.42}, "sites": [["Sc", "4i", 0.1534, 0, 0.2374], ["Ti", "4i", 0.0416, 0, 0.7201], ["Ti", "4i", 0.2337, 0, 0.7478], ["Zn", "4i", 0.3662, 0, 0.2642], ["Zn", "4i", 0.4469, 0, 0.7791]], "relaxed_in": "r²SCAN", "starting_structure": "a calculated one from the Alexandria database"}, "values": {"is_altermagnet": false, "largest_spin_moment_within_a_sphere_μB": 0.74}, "ground_state": {"method": "r²SCAN", "program": "dft", "energy_above_hull_meV_per_atom": 58, "magnetic_order": "antiferromagnetic"}, "notes_on_the_results": {"notes": ["In the calculated order, spins are parallel out to 3.07 Å, and opposed in all of the Ti1–Ti1 pairs at 3.29 Å and in none at 4.16 Å. An element's sites are numbered as they come in the structure. The real crystal's pattern can be another.", "It isn't an altermagnet, since a translation takes one spin's atoms to the other's, which makes the two spins' bands the same at every k-point. None of the orders that were searched is one.", "The remaining notes are on the crystal's structure and ground state.", "The crystal's relaxation began in space group Cmcm with 10 atoms in the primitive cell, and didn't keep that symmetry.", "Against the structure on which the magnetic orders were first compared, the lowest one's relaxation strains the crystal by up to 2.1% and shifts atoms by up to 0.17 Å."]}}